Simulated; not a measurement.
{"formula": "Y3Rh2Ge7", "space_group": "Cmmm", "property": "Bader charges", "method": {"name": "r²SCAN, with Bader's analysis of the density", "program": "our DFT code", "known_error": "In our tests on over 100 crystals, our DFT code's and VASP's mean charges of an element differed by 0.01 e in the median, and by about 0.3 e at most, in perchlorates, where our DFT code's match a calculation with all the electrons."}, "notes": ["Sites are numbered by element in the order of the structure's list, and are given only where an element's atoms differ by 0.05 e or more.", "A Bader charge is not an oxidation state: in a salt it's usually smaller, and in an alloy it also counts how the atoms share the space.", "Our own script averages the atoms' charges, and gives any maximum of the density on a bond between two like atoms of a non-metal or metalloid to those atoms.", "Electrons between the atoms, as in an electride, count as an atom's unless the density has a maximum there."], "values": {"mean_charges_e": {"Y": 1.7, "Rh": -1.07, "Ge": -0.43}, "charges_of_unlike_sites_e": {"Y1": 1.65, "Y2": 1.73, "Ge1": -0.54, "Ge2": -0.8, "Ge3": -0.21, "Ge4": -0.2}, "mean_basin_volumes_Å3": {"Y": 15.8, "Rh": 20.5, "Ge": 20.5}}, "structure": {"cell": {"a": 4.27, "b": 25.621, "c": 4.241}, "sites": [["Y", "2a", 0, 0, 0], ["Y", "4j", 0, 0.317, 0.5], ["Rh", "4i", 0, 0.13, 0], ["Ge", "2c", 0.5, 0, 0.5], ["Ge", "4i", 0, 0.2232, 0], ["Ge", "4i", 0, 0.4147, 0], ["Ge", "4j", 0, 0.0848, 0.5]], "relaxed_in": "r²SCAN", "starting_structure": "a calculated one from the Alexandria database"}, "ground_state": {"method": "r²SCAN", "program": "our DFT code", "energy_above_hull_meV_per_atom": 70, "magnetic_order": "none"}, "run_times": {"this_property": ["Our DFT code, r²SCAN single point with Bader charges (12 atoms, 384 k-points): 16 s on 16 vCPUs (AMD EPYC)."]}}